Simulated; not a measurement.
{"formula": "AuIrS2", "space_group": "R-3m", "property": "band gap", "method": {"name": "HSE06, without phonons or spin–orbit coupling, but for the values that name the coupling", "program": "dft", "known_error": "In our tests on nine compounds of Pd, Pt or Ir without moments, none an oxide, fluoride or chloride, HSE06 missed the measured gap by 0.3 eV on average, either way."}, "notes": ["In our tests on eight semiconductors of Ru or Ir, HSE06's gaps were 0.3 eV wider than measured on average, and r²SCAN's were the nearer in six.", "HSE06's band edges were sought on its k-mesh, at points where the ground state's bands lie at or near their edges, and where its own levels pointed to a narrower gap. So a place that symmetry doesn't fix is usually taken from those bands, and is only rough.", "The change that spin–orbit coupling makes to the gap is from HSE06 made self-consistent with it.", "Coordinates of k are in the reciprocal axes of the conventional cell."], "structure": {"cell": {"a": 3.582, "c": 20.759}, "sites": [["Au", "3a", 0, 0, 0], ["Ir", "3b", 0, 0, 0.5], ["S", "6c", 0, 0, 0.1109]], "relaxed_in": "r²SCAN", "starting_structure": "a calculated one from the Open Quantum Materials Database"}, "values": {"band_gap_eV": 2.08, "gap_type": "indirect", "valence_top_at": "near k = (0, 0.17, 1.32)", "conduction_bottom_at": "near k = (0, 0.31, 0.86)", "least_direct_gap_eV": 2.51, "least_direct_gap_at": "near k = (0, 0.26, 1)", "band_gap_with_spin_orbit_eV": 2.09, "least_direct_gap_with_spin_orbit_eV": 2.51}, "ground_state": {"method": "r²SCAN", "program": "dft", "energy_above_hull_meV_per_atom": 0, "band_gap_eV": 1.3, "band_gap_with_spin_orbit_eV": 1.31, "magnetic_order": "none"}, "run_times": {"this_property": ["HSE06 single point with band energies, 2 runs (4 atoms): 6 s (49 k-points, bands at 3 k-points) and 15 s (256 k-points, bands at 6 k-points) on 16 vCPUs (AMD EPYC).", "HSE06+SOC single point with band energies (4 atoms, 49 k-points, bands at 3 k-points): 22 s on 16 vCPUs (AMD EPYC).", "Together these used 11 vCPU-minutes."]}}